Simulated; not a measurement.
{"formula": "Ti3FeRu4", "space_group": "P4/mmm", "property": "electric field gradients and quadrupole couplings", "method": {"name": "r²SCAN", "program": "dft", "known_error": "In our tests on 74 crystals, none a known magnet or with a U, 83 quadrupole couplings lay typically 10% from the measured ones, but small ones can be far off, and in four salts with nearly degenerate d orbitals Fe's Mössbauer splittings were mostly 1.6 to 3 times too large."}, "notes": ["The gradients are for atoms at rest. Vzz is the tensor's principal value of largest size. A coupling is the size of eQVzz/h, for the isotope's tabulated quadrupole moment Q (Stone, IAEA, INDC(NDS)-0833, 2021). A site's number counts its element's sites in the structure's order.", "The gradients are those of the magnetic state, whose order, uneven filling of the orbitals or slight distortion can give a site a gradient or an asymmetry that the structure's symmetry forbids. Where it makes a site's atoms differ, the largest is given. An NQR line leaves out the hyperfine field of that order, which would split it.", "The remaining notes are on the crystal's structure and ground state.", "r²SCAN puts the magnetic metals Cr, Fe and Co too low in energy beside many of their compounds, so one that has been made can seem unstable, most of all where that element is among its competing phases.", "r²SCAN can give a metal moments that are too large, or that the real one lacks, and can choose the wrong order."], "caution": "Some of these results are doubtful; see the notes after them.", "values": {"sites": {"Ti1": {"Vzz_1e21_V_per_m2": -0.11, "asymmetry": 0.0, "Vzz_axis": "along c", "isotope": "49Ti", "quadrupole_coupling_size_MHz": 0.633, "highest_NQR_line_MHz": 0.136}, "Ti2": {"Vzz_1e21_V_per_m2": 0.27, "asymmetry": 0.0, "Vzz_axis": "along c", "isotope": "49Ti", "quadrupole_coupling_size_MHz": 1.6, "highest_NQR_line_MHz": 0.342}, "Fe": {"Vzz_1e21_V_per_m2": -0.38, "asymmetry": 0.0}, "Ru1": {"Vzz_1e21_V_per_m2": 0.32, "asymmetry": 0.0, "isotope": "101Ru", "quadrupole_coupling_size_MHz": 3.54, "highest_NQR_line_MHz": 1.06}, "Ru2": {"Vzz_1e21_V_per_m2": -1.5, "asymmetry": 0.0, "isotope": "101Ru", "quadrupole_coupling_size_MHz": 16.6, "highest_NQR_line_MHz": 4.99}}}, "structure": {"cell": {"a": 3.059, "c": 12.085}, "sites": [["Ti", "1a", 0, 0, 0], ["Ti", "2g", 0, 0, 0.2562], ["Fe", "1b", 0, 0, 0.5], ["Ru", "2h", 0.5, 0.5, 0.1261], ["Ru", "2h", 0.5, 0.5, 0.3781]], "relaxed_in": "r²SCAN", "starting_structure": "a calculated one from the Alexandria database"}, "ground_state": {"method": "r²SCAN", "program": "dft", "energy_above_hull_meV_per_atom": 12, "magnetic_order": "ferromagnetic", "kind_of_order_is_decided_in_this_method": false}, "notes_on_the_results": {"notes": ["At Ti1, a coarser mesh of k-points changes the gradient by 26%.", "At Ti2, a coarser mesh of k-points changes the gradient by 8%.", "At Fe, Ru1 and Ru2, a coarser mesh of k-points may change the gradient by up to a quarter, or by 0.04 × 10²¹ V/m² where it is small.", "The remaining notes are on the crystal's structure and ground state.", "The magnetic order is undecided, since the lowest states are too close to rank with confidence."]}, "run_times": {"this_property": ["r²SCAN single point with electric field gradients, 2 runs (8 atoms, spin-polarised): 35 s (1,734 k-points) and 49 s (3,528 k-points) on 16 vCPUs (AMD EPYC)."]}}